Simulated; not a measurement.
{"material": "amorphous SiO₂/largely crystalline HfO₂ with an oxide layer of 50% Mo and 50% Yb", "family": "dipole layers between amorphous silica and largely crystalline hafnia", "design": {"dopant": "Yb", "codopant": "Mo", "share": 50}, "added_cations_1e14_per_cm2": {"Mo": 3.63, "Yb": 3.63}, "method": "Learned potentials made this structure. NEP89 quenched the two films, and PET-MAD relaxed them, and then, with every mass set to 25 u, melted the middle of the stack at 5000 K, held it at 3200 K for 4.5 ps, cooled it to 1400 K in 9 ps and then to 100 K, and relaxed it. r²SCAN in VASP at 420 eV (PAW, Γ point, dipole correction) then relaxed it for up to 12 steps, towards 0.12 eV/Å. Atoms tagged 0 stayed where the potentials put them, and those tagged 2 moved as one body. A threshold shift is the vacuum step of a blank, which is the same stack with a layer of HfO₂, less this stack's. The learned potential is poor for open 4f shells, so it melted Lu in place of Yb, and only the DFT relaxation tells the two apart. There Yb is trivalent, with its 4f electrons held in the core, so their levels are left out of the gap. Our DFT code has no PAW file of Eu, Gd or Yb with 4f in the core, so VASP calculated these cells. The undoped ones are our DFT code's.", "check_against_measurements": "This method missed its check: for six elements, differences between mean shifts were 0.32 V off, where 0.25 was allowed and predicting no change gives 0.44. That supports a large change's direction, and not its size. The other quantities are unchecked. No measured shift was compared for Mo. No measured shift was compared for Yb.", "limits": "There is no silicon channel, gate metal or fixed charge, and the layer was put at the interface by hand. The potentials have no explicit long-range electrostatics. PET-MAD's energies favour large dipoles more than r²SCAN's do, so it probably exaggerates differences between layers. The slab's free faces can set its gap. The melt's height is fixed by an assumed volume for each oxide, which the added thickness mostly repeats.", "note": "This is one small glass. Its step scatters from glass to glass by 0.6 to 1.2 V, depending on the layer, so only the mean of many is a prediction. A state's shares are of its weight inside VASP's PAW spheres, and another division would give other shares.", "zero_of_the_shifts": "The blank only adds HfO₂ to HfO₂, which should shift nothing, yet its vacuum step lies 0.26 ± 0.05 V from that of the stack with no layer, for an unknown cause. So the zero of these shifts is unsure by about that much, and those from the blank were mostly more negative than the measured ones. This layer's mean shift is negative from the blank and positive from the stack with no layer, so the calculation doesn't show which way it moves a threshold.", "threshold_shift_of_all_cells_V": {"mean": -0.118, "standard_error": 0.078, "cells": 128, "mean_from_the_stack_with_no_layer": 0.147}, "r2SCAN": {"vacuum_step_hafnia_less_silica_eV": -2.222, "slab_gap_eV": 1.465, "highest_filled_state_shares": {"O": 0.96, "Si": 0.01, "Hf": 0.0, "Mo": 0.0, "Yb": 0.03}, "lowest_empty_state_shares": {"O": 0.23, "Si": 0.0, "Hf": 0.08, "Mo": 0.69, "Yb": 0.0}, "threshold_shift_V": 0.761, "largest_force_left_eV_per_angstrom": 0.152, "dopants": {"Mo": {"effective_coordination_number": 4.42, "oxygen_bond_angstrom": 1.813, "share_of_its_oxygens_on_Si": 0.05, "share_of_its_oxygens_on_Hf": 0.68}, "Yb": {"effective_coordination_number": 5.05, "oxygen_bond_angstrom": 2.156, "share_of_its_oxygens_on_Si": 0.43, "share_of_its_oxygens_on_Hf": 0.48}}, "Si_O_Si_bridges": 43, "oxygens_on_one_Si": 10, "O_O_bonds": 0}, "structure_from_the_learned_potentials": {"cell_angstrom": [10.5, 10.5, 30.0], "elements": "O Si O O O O O O O O O O O Si Si Si O O Si Si O O O O Si Si O Si Si O Si O Si O O O O Si O Si Si O O O Si O O O O O Si O O O O O O O Si O Si O Si O O Si Si Si Si O O O Hf O O Hf Hf O O O O O O O O O O O O Hf O O O Hf O Hf O O O O O O Hf O Hf O O Hf Hf Hf O O Hf O O O Hf Hf O O O O Hf O Hf Hf O Hf O Hf O Hf O O Hf Hf O O O Hf O O O Hf O O Mo O O Yb O Yb O Mo Yb O Mo O O O O Yb O O O O Mo O O O", "tags": "01100111000100001100110111110001100100111000001010010110000111100011001111121122222111212221111211212221112211212222112211212122112221122211121211111111111111111111111111", "positions_angstrom": [[9.02, 7.674, 6.119], [0.259, 8.858, 10.729], [3.408, 6.957, 10.906], [6.569, 7.898, 8.729], [5.704, 0.952, 7.771], [10.396, 9.44, 17.533], [7.301, 9.685, 12.908], [2.702, 1.478, 10.01], [7.184, 9.766, 6.181], [5.627, 4.313, 5.553], [6.888, 3.154, 7.438], [2.515, 4.918, 12.829], [9.786, 10.264, 6.079], [10.114, 6.482, 6.457], [3.222, 9.884, 6.399], [6.782, 3.162, 5.81], [7.929, 4.698, 12.835], [0.136, 9.205, 12.304], [4.653, 4.762, 6.819], [9.652, 3.538, 6.094], [5.743, 6.022, 10.425], [9.438, 4.597, 10.328], [3.261, 10.345, 7.951], [5.593, 2.495, 9.837], [6.359, 4.463, 13.064], [2.102, 6.594, 9.989], [1.408, 9.757, 9.991], [4.89, 6.807, 11.539], [9.175, 4.836, 8.716], [6.327, 1.685, 5.319], [5.993, 0.391, 6.247], [6.863, 9.87, 10.259], [2.398, 1.815, 11.613], [0.166, 2.249, 5.952], [3.303, 5.57, 6.394], [0.812, 7.357, 10.557], [5.41, 5.811, 7.785], [2.508, 6.942, 6.811], [3.779, 2.639, 11.918], [5.228, 2.155, 11.39], [7.811, 8.863, 9.458], [2.224, 7.022, 8.404], [3.272, 8.268, 6.319], [9.987, 6.098, 8.049], [8.67, 9.215, 6.61], [1.891, 0.118, 5.778], [9.139, 8.792, 10.435], [4.352, 3.371, 7.655], [8.827, 8.989, 19.412], [10.084, 5.055, 5.647], [0.534, 0.724, 6.481], [0.013, 5.075, 12.511], [1.067, 7.062, 6.1], [2.171, 0.638, 12.635], [6.201, 3.121, 12.202], [8.748, 9.251, 8.231], [8.274, 3.358, 5.238], [9.363, 3.619, 7.677], [5.638, 2.512, 8.244], [1.196, 2.891, 11.664], [6.217, 9.736, 11.756], [5.789, 4.111, 14.563], [9.079, 5.334, 11.814], [4.597, 10.316, 5.679], [0.81, 0.624, 8.111], [6.348, 6.304, 8.985], [1.367, 4.5, 11.811], [0.866, 6.83, 15.832], [2.168, 0.381, 9.001], [7.698, 5.417, 8.98], [0.196, 1.924, 16.833], [1.764, 5.039, 10.292], [7.233, 7.709, 19.493], [9.772, 10.45, 14.882], [7.285, 3.629, 21.082], [2.06, 0.849, 24.33], [2.204, 10.347, 20.704], [2.237, 0.159, 15.76], [3.809, 7.247, 24.761], [3.809, 10.054, 24.702], [7.308, 10.056, 24.71], [7.311, 1.998, 24.76], [3.809, 4.805, 24.707], [7.073, 8.921, 21.163], [6.044, 3.958, 18.776], [2.444, 1.616, 18.244], [9.049, 4.852, 22.754], [9.97, 6.032, 16.044], [9.058, 7.573, 22.946], [9.058, 0.851, 24.332], [5.558, 10.1, 22.748], [4.574, 9.886, 16.787], [2.838, 6.457, 19.586], [5.582, 10.452, 20.704], [7.497, 6.132, 20.683], [2.06, 6.099, 24.334], [8.086, 7.599, 15.194], [9.07, 3.784, 19.107], [9.048, 10.1, 22.748], [0.356, 3.725, 21.083], [7.307, 4.807, 24.715], [5.558, 4.851, 22.753], [5.56, 0.85, 24.333], [3.934, 7.418, 17.55], [5.68, 4.86, 20.581], [3.832, 8.848, 21.108], [3.809, 1.995, 24.76], [0.31, 3.436, 23.234], [6.027, 3.688, 16.622], [1.957, 4.988, 20.659], [2.057, 4.847, 22.751], [9.04, 6.74, 18.462], [3.811, 8.685, 23.231], [2.06, 2.321, 22.942], [5.559, 7.572, 22.948], [2.057, 10.096, 22.747], [0.148, 8.05, 18.996], [7.481, 2.441, 19.248], [0.307, 10.055, 24.699], [0.31, 7.247, 24.76], [1.768, 4.244, 18.735], [0.356, 8.996, 20.973], [0.31, 8.684, 23.23], [7.396, 2.273, 17.17], [7.309, 3.441, 23.237], [9.198, 10.474, 20.653], [7.311, 7.249, 24.762], [3.81, 3.436, 23.234], [9.093, 1.141, 18.89], [9.192, 5.075, 20.6], [0.311, 1.996, 24.759], [9.058, 6.102, 24.337], [5.562, 2.323, 22.948], [3.821, 4.124, 21.014], [2.741, 5.608, 17.597], [5.56, 6.1, 24.338], [9.059, 2.324, 22.946], [0.308, 4.806, 24.705], [7.367, 0.998, 20.792], [9.281, 0.289, 16.718], [3.83, 0.926, 20.797], [2.059, 7.57, 22.944], [0.541, 1.007, 20.57], [7.309, 8.69, 23.234], [5.321, 0.592, 11.787], [5.356, 8.322, 11.847], [1.99, 1.675, 16.54], [0.79, 7.967, 14.75], [6.837, 7.32, 17.511], [0.344, 2.53, 19.083], [7.321, 10.16, 16.65], [1.125, 9.947, 13.983], [5.486, 9.072, 19.113], [3.946, 8.009, 19.192], [3.573, 4.611, 14.475], [5.239, 5.743, 12.806], [8.225, 6.568, 16.594], [5.263, 6.74, 19.887], [2.532, 2.982, 15.499], [8.627, 6.857, 11.917], [5.044, 1.905, 16.14], [8.852, 8.423, 13.267], [0.288, 6.28, 20.395], [4.274, 4.708, 16.751], [5.778, 1.066, 18.829], [1.22, 7.098, 17.452], [5.779, 0.521, 17.062], [2.333, 9.022, 19.1], [7.555, 4.978, 16.299], [2.124, 5.781, 15.636]]}, "structure_after_r2SCAN": {"cell_angstrom": [10.5, 10.5, 30.0], "elements": "O Si O O O O O O O O O O O Si Si Si O O Si Si O O O O Si Si O Si Si O Si O Si O O O O Si O Si Si O O O Si O O O O O Si O O O O O O O Si O Si O Si O O Si Si Si Si O O O Hf O O Hf Hf O O O O O O O O O O O O Hf O O O Hf O Hf O O O O O O Hf O Hf O O Hf Hf Hf O O Hf O O O Hf Hf O O O O Hf O Hf Hf O Hf O Hf O Hf O O Hf Hf O O O Hf O O O Hf O O Mo O O Yb O Yb O Mo Yb O Mo O O O O Yb O O O O Mo O O O", "tags": "01100111000100001100110111110001100100111000001010010110000111100011001111121122222111212221111211212221112211212222112211212122112221122211121211111111111111111111111111", "positions_angstrom": [[9.02, 7.674, 6.119], [0.295, 8.862, 10.706], [3.407, 7.039, 10.938], [6.569, 7.898, 8.729], [5.704, 0.952, 7.771], [10.95, 9.527, 17.449], [7.289, 9.764, 12.914], [2.67, 1.538, 9.968], [7.184, 9.766, 6.181], [5.627, 4.313, 5.553], [6.888, 3.154, 7.438], [2.638, 4.957, 12.908], [9.786, 10.264, 6.079], [10.114, 6.482, 6.457], [3.222, 9.884, 6.399], [6.782, 3.162, 5.81], [8.108, 4.686, 12.706], [0.265, 9.161, 12.297], [4.653, 4.762, 6.819], [9.652, 3.538, 6.094], [5.719, 6.047, 10.418], [9.53, 4.639, 10.301], [3.261, 10.345, 7.951], [5.66, 2.521, 9.836], [6.559, 4.514, 12.993], [2.129, 6.618, 9.986], [1.453, 9.751, 9.989], [4.899, 6.84, 11.546], [9.175, 4.836, 8.716], [6.327, 1.685, 5.319], [5.993, 0.391, 6.247], [6.842, 9.864, 10.266], [2.454, 1.895, 11.571], [0.166, 2.249, 5.952], [3.303, 5.57, 6.394], [0.789, 7.348, 10.492], [5.41, 5.811, 7.785], [2.508, 6.942, 6.811], [3.833, 2.737, 11.846], [5.282, 2.203, 11.377], [7.812, 8.88, 9.46], [2.224, 7.022, 8.404], [3.272, 8.268, 6.319], [9.987, 6.098, 8.049], [8.67, 9.215, 6.61], [1.891, 0.118, 5.778], [9.156, 8.908, 10.47], [4.352, 3.371, 7.655], [9.46, 9.053, 19.362], [10.084, 5.055, 5.647], [0.534, 0.724, 6.481], [0.146, 5.245, 12.476], [1.067, 7.062, 6.1], [2.328, 0.674, 12.556], [6.253, 3.145, 12.223], [8.748, 9.251, 8.231], [8.274, 3.358, 5.238], [9.363, 3.619, 7.677], [5.638, 2.512, 8.244], [1.256, 2.962, 11.758], [6.199, 9.776, 11.762], [6.176, 4.228, 14.547], [9.218, 5.424, 11.744], [4.597, 10.316, 5.679], [0.81, 0.624, 8.111], [6.348, 6.304, 8.985], [1.492, 4.569, 11.872], [1.468, 6.839, 15.8], [2.168, 0.381, 9.001], [7.698, 5.417, 8.98], [0.734, 1.946, 16.672], [1.886, 5.059, 10.34], [7.877, 7.777, 19.387], [10.115, 10.388, 14.821], [7.938, 3.716, 20.962], [2.72, 0.958, 24.187], [2.846, 10.45, 20.548], [2.694, 0.053, 15.595], [4.469, 7.356, 24.619], [4.468, 10.164, 24.56], [7.967, 10.165, 24.567], [7.97, 2.107, 24.618], [4.469, 4.914, 24.565], [7.69, 8.998, 21.048], [6.7, 4.039, 18.674], [2.922, 1.509, 18.166], [9.709, 4.961, 22.611], [10.54, 6.101, 15.98], [9.718, 7.682, 22.803], [9.718, 0.96, 24.19], [6.218, 10.209, 22.606], [5.052, 10.029, 16.8], [3.486, 6.558, 19.537], [6.235, 10.531, 20.579], [8.144, 6.205, 20.569], [2.719, 6.208, 24.192], [8.586, 7.588, 15.085], [9.707, 3.855, 18.989], [9.708, 10.209, 22.605], [0.993, 3.818, 20.961], [7.967, 4.916, 24.573], [6.218, 4.96, 22.61], [6.22, 0.959, 24.191], [4.58, 7.451, 17.442], [6.338, 4.953, 20.452], [4.484, 8.936, 20.98], [4.469, 2.104, 24.617], [0.97, 3.545, 23.091], [6.582, 3.74, 16.526], [2.601, 5.076, 20.544], [2.717, 4.956, 22.609], [9.645, 6.817, 18.375], [4.471, 8.794, 23.088], [2.72, 2.43, 22.8], [6.219, 7.681, 22.806], [2.716, 10.205, 22.604], [0.764, 8.125, 18.889], [8.12, 2.526, 19.133], [0.967, 10.164, 24.557], [0.97, 7.356, 24.617], [2.42, 4.305, 18.671], [1.023, 9.098, 20.85], [0.97, 8.793, 23.087], [7.988, 2.3, 17.083], [7.969, 3.55, 23.094], [9.855, 10.574, 20.531], [7.97, 7.358, 24.62], [4.47, 3.545, 23.091], [9.729, 1.224, 18.791], [9.839, 5.16, 20.461], [0.971, 2.105, 24.616], [9.718, 6.211, 24.194], [6.221, 2.432, 22.805], [4.479, 4.232, 20.905], [3.388, 5.686, 17.558], [6.22, 6.21, 24.195], [9.719, 2.433, 22.803], [0.968, 4.915, 24.562], [8.02, 1.077, 20.672], [9.778, 0.356, 16.651], [4.477, 0.991, 20.702], [2.719, 7.679, 22.802], [1.183, 1.102, 20.471], [7.969, 8.799, 23.091], [5.317, 0.64, 11.781], [5.361, 8.352, 11.893], [2.505, 1.551, 16.427], [1.538, 7.939, 14.698], [7.418, 7.312, 17.45], [0.99, 2.61, 18.965], [7.853, 10.166, 16.628], [1.439, 9.873, 13.88], [6.148, 9.155, 18.99], [4.595, 8.097, 19.075], [3.926, 4.564, 14.379], [5.357, 5.754, 12.79], [8.788, 6.576, 16.498], [5.916, 6.814, 19.772], [3.125, 2.835, 15.409], [8.663, 6.916, 11.857], [5.688, 1.952, 16.001], [8.896, 8.544, 13.14], [0.931, 6.359, 20.275], [4.815, 4.655, 16.752], [6.365, 1.187, 18.764], [1.834, 7.155, 17.4], [6.343, 0.6, 17.007], [2.975, 9.088, 18.975], [8.146, 4.97, 16.191], [2.653, 5.698, 15.664]]}, "run_times": ["melt and quench of 2 cells with the learned potential PET-MAD, 64 runs (170 atoms): 2,215 to 4,688 s each on 4 vCPUs (AMD EPYC, Intel Xeon).", "r²SCAN relaxation in VASP, 128 runs (170 atoms): 1,305 to 7,396 s each on 16 vCPUs (AMD EPYC, Intel Xeon).", "HSE06 single point in VASP, 4 runs (170 atoms): 1,923 to 3,424 s each on 16 vCPUs (AMD EPYC, Intel Xeon)."]}